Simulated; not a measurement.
{"formula": "Na2GeOSe2", "space_group": "Cmc2_1", "property": "relaxed structure and formation energy", "method": {"name": "r²SCAN", "program": "dft", "known_error": "On compounds other than oxides and halides in our tests, it missed measured formation enthalpies by 0.06 eV per atom and volumes by 1.6% on average. Its competing phases and elements may have used any of our builds. Put on one zero, their energies agreed within 0.13 meV per atom in nine of ten, but about one magnetic run in fifty ended in another state."}, "notes": ["A learned potential took the relaxation's first steps, and DFT finished it. No distortion of lower symmetry was looked for, except any that an order of spins or orbitals brings, so the crystal may be unstable against one.", "The hull is built from a list of measured and predicted phases of these elements, in the same method. Most of those were relaxed by a learned potential and then loosely by DFT, which in a few left the potential's cell as it was.", "Our list of phases has no other structure of this formula, so none was compared.", "The gap in r²SCAN is typically 20 to 30% too narrow, by our tests."], "structure": {"cell": {"a": 14.121, "b": 6.939, "c": 5.642}, "sites": [["Na", "8b", 0.1418, 0.2048, 0], ["Ge", "4a", 0, 0.3721, 0.4235], ["O", "4a", 0, 0.4037, 0.0948], ["Se", "8b", 0.1427, 0.2277, 0.5017]], "relaxed_in": "r²SCAN", "before_relaxation": {"source": "a calculated one, made by putting other elements into a structure from the Materials Project or the Crystallography Open Database and relaxing it with the learned potential PET-OMat", "space_group": "Cmc2_1", "cell": {"a": 14.203, "b": 7.142, "c": 5.7}, "sites": [["Na", "8b", 0.1391, 0.1987, 0], ["Ge", "4a", 0, 0.3723, 0.4283], ["O", "4a", 0, 0.4053, 0.0968], ["Se", "8b", 0.143, 0.2262, 0.5018]]}}, "values": {"formation_energy_eV_per_atom": -1.241, "energy_above_hull_meV_per_atom": 19, "cohesive_energy_eV_per_atom": 3.56, "band_gap_eV": 2.2, "gap_is_direct": false, "least_direct_gap_eV": 2.58, "density_g_per_cm3": 3.52, "volume_Å3_per_atom": 23.03, "magnetic_order": "none", "dimensions_of_bonding": 3, "is_polar": true, "nearest_neighbours_Å": {"Ge–O": 1.83, "Ge–Se": 2.29, "Na–O": 2.49}, "neighbours": {"Na": "1 O at 2.49 Å and 4 Se at 2.82 to 3.08 Å", "Ge": "2 O at 1.83 and 1.87 Å (115° apart) and 2 Se at 2.29 Å [GeO₂Se₂ tetrahedron, angles 104 to 123°]", "O": "2 Ge at 1.83 and 1.87 Å (129° apart) and 2 Na at 2.49 Å", "Se": "1 Ge at 2.29 Å and 4 Na at 2.82 to 3.08 Å"}, "shortest_distances_of_other_pairs_Å": {"Na–Ge": 3.33, "Ge–Ge": 3.33}, "lowest_mixture_of_other_formulas": [{"formula": "Na6Ge2Se7", "space_group": "C2/c", "share_of_atoms": 0.714, "formation_energy_eV_per_atom": -1.002, "structure_is_from": "the Materials Project"}, {"formula": "Na4Ge9O20", "space_group": "I4_1/a", "share_of_atoms": 0.225, "formation_energy_eV_per_atom": -1.894, "structure_is_from": "the Materials Project"}, {"formula": "Na2GeO3", "space_group": "Cmc2_1", "share_of_atoms": 0.061, "formation_energy_eV_per_atom": -1.948, "structure_is_from": "the Materials Project"}], "energy_above_that_mixture_meV_per_atom": 19}, "notes_on_the_results": {"notes": ["Through its 1 O and 4 Se, Na shares edges with 4 Na and 1 Ge, and corners with 5 Na (Na–O/Se–Na 99 to 174°) and 4 Ge. Through its 2 O and 2 Se, Ge shares edges with 2 Na, and corners with 8 Na and 2 Ge (Ge–O–Ge 129°).", "The formation energy is relative to bcc Na, diamond Ge, O₂ molecules and trigonal Se.", "No moments survive from a start with parallel spins.", "The band gap is indirect, from the zone-boundary point k = (1, 0, 0) to Γ. The least direct gap lies at a point near k = (0.09, 0, 0). Here k is in the reciprocal axes of the conventional cell."]}, "run_times": {"relaxation_and_ground_state": ["The learned potential PET-MAD, first guess at the structure, which DFT may not use (12 atoms): 10 s on 4 vCPUs (Intel Xeon).", "r²SCAN single point, 2 runs (12 atoms): 12 s (36 k-points, spin-polarised) and 16 s (160 k-points) on 4 vCPUs (AMD EPYC).", "r²SCAN relaxation (12 atoms, 36 k-points, 5 steps): 11 s on 4 vCPUs (AMD EPYC).", "r²SCAN single point with band energies, 5 runs (12 atoms, 36 k-points): from 19 s (bands at 8 k-points) to 44 s (bands at 57 k-points) on 4 vCPUs (Intel Xeon), summing to 2.3 min.", "Together these used 12 vCPU-minutes."]}}